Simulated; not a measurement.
{"formula": "Eu2MgIrO6", "space_group": "P2_1/c", "property": "dielectric response", "method": {"name": "PBEsol+U (U = 8.8 eV on Eu and 2.5 eV on Ir) perturbation theory, at 0 K, in its magnetic order", "program": "dft", "known_error": "In our tests of PBEsol on magnetic insulators, nearly all with a U, the electronic permittivity was typically 17% above the measured one (17 crystals, whose mean errors ran from 5 to 40%), and the static one typically 15% off, mostly too high, and at worst by about 43% (19, many measured at room temperature), but no tested crystal had a moment on a 4d or 5d metal."}, "notes": ["HSE06, or a U, can also open a gap in a crystal that is really a metal, and an insulator's response then doesn't apply to it.", "The indices and the reflectance, at normal incidence, hold well below the gap and above the vibrations, and the polarisability is by Clausius and Mossotti's relation. A single permittivity is a mean over directions, and the single index and the reflectance follow from the mean electronic permittivity. The principal indices are listed lowest first, and the birefringence is their spread.", "Tensors have x along a and y in the plane of a and b, and a Born tensor is that of the atom at its site's listed position, with a row for each direction of the field. An element's sites are numbered in the structure's order.", "The listed frequencies are harmonic, at Γ and transverse, with each degenerate set given once. Stability away from Γ wasn't calculated.", "The remaining notes are on the crystal's structure and ground state.", "r²SCAN can make the volume of a compound of divalent Eu 5% too small. It also binds trivalent Eu too weakly, by about 0.6 eV for each Eu atom beyond its usual error, in our test against measurement.", "The magnetic orders were compared without spin–orbit coupling, which is strong on Ir, and can change which is lowest.", "r²SCAN can give a metal moments that are too large, or that the real one lacks, and can choose the wrong order."], "caution": "Some of these results are doubtful; see the notes after them.", "structure": {"cell": {"a": 5.463, "b": 5.604, "c": 9.493, "beta": 125.15}, "sites": [["Eu", "4e", 0.2395, 0.049, 0.7491], ["Mg", "2a", 0, 0, 0], ["Ir", "2d", 0.5, 0, 0.5], ["O", "4e", 0.1605, 0.1965, 0.4563], ["O", "4e", 0.2604, 0.7055, 0.4549], ["O", "4e", 0.3402, 0.0242, 0.254]], "relaxed_in": "r²SCAN", "starting_structure": "a calculated one from the Materials Project"}, "values": {"static_permittivity": 19.8, "electronic_permittivity": 7.41, "ionic_permittivity": 12.3, "refractive_index": 2.72, "principal_refractive_indices": [2.487, 2.791, 2.875], "birefringence": 0.388, "reflectance_below_the_gap": 0.214, "electronic_polarisability_Å3_per_formula_unit": 19.1, "static_permittivity_tensor": [[17.2, 0, -0.6], [0, 19.4, 0], [-0.6, 0, 22.7]], "electronic_permittivity_tensor": [[6.2, 0, 0.16], [0, 8.26, 0], [0.16, 0, 7.77]], "born_charges_e": [{"site": "Eu", "mean": 4.12, "tensor": [[4.11, 0.01, 0.28], [0.42, 4.26, 0.28], [-0.11, 0.39, 3.97]]}, {"site": "Mg", "mean": 2.51, "tensor": [[2.36, 0.11, -0.36], [-0.4, 2.58, 0.09], [0.26, 0.03, 2.6]]}, {"site": "Ir", "mean": 3.19, "tensor": [[2.41, 0.95, -0.5], [1.43, 3.43, 0.39], [0.05, 0.27, 3.72]]}, {"site": "O1", "mean": -2.21, "tensor": [[-2.4, 0.17, -0.01], [0.05, -2.18, -0.01], [-0.3, 0.02, -2.05]]}, {"site": "O2", "mean": -2.39, "tensor": [[-1.91, -0.55, -0.36], [-0.58, -3.05, -0.4], [-0.26, -0.56, -2.19]]}, {"site": "O3", "mean": -2.37, "tensor": [[-2.19, 0.23, 0.53], [0.21, -2.04, -0.02], [0.51, 0.26, -2.89]]}], "infrared_active_frequencies_cm-1": [56, 114, 115, 136, 137, 147, 151, 153, 168, 249, 286, 288, 297, 300, 312, 330, 331, 350, 352, 379, 395, 401, 414, 439, 442, 476, 477, 554, 559, 572, 573, 584, 607], "permittivity_that_each_adds": [0.04, 0.07, 1.01, 1.63, 0.16, 0.83, 1.42, 0.1, 1.04, 0.0, 0.74, 0.61, 0.51, 0.02, 0.04, 0.17, 0.15, 0.31, 0.07, 0.81, 0.05, 0.05, 0.55, 0.72, 0.06, 0.01, 0.01, 0.02, 0.45, 0.25, 0.02, 0.4, 0.04], "other_optical_frequencies_cm-1": [98, 99, 119, 120, 132, 157, 229, 241, 258, 275, 298, 323, 369, 384, 395, 416, 417, 464, 565, 573, 577, 633, 642, 677], "highest_polar_longitudinal_frequency_cm-1": 654}, "ground_state": {"method": "r²SCAN", "program": "dft", "energy_above_hull_meV_per_atom": 0, "magnetic_order": "ferrimagnetic"}, "notes_on_the_results": {"notes": ["For one entry of the Born tensor of the site Ir, PBEsol+U, on its own structure, gives 1.43 e and HSE06 gives −0.65 e. So large a difference is rare in our runs, and either calculation's Born charges may be far off, as may any figure that rests on them.", "In r²SCAN the gap is under 0.3 eV, so the crystal was relaxed again in PBEsol+U, with a U of 8.8 eV on Eu and 2.5 eV on Ir. These results are for that crystal, and the structure that is given is the one from which it began. The new cell is 1.4% smaller, and its gap on the k-mesh is 0.39 eV.", "The least direct gap is only 0.45 eV in PBEsol+U, whose gaps are usually too narrow, so the electronic permittivity and the figures that grow with it may be too large. In our tests r²SCAN's ε∞ was 7% above measurement in GaAs, but 29% in Cu₂O, whose band edge has d states.", "Of the 12.3 that the ions add to the mean permittivity, 1.63 comes from the vibration at 136 cm⁻¹ (kinetic energy 49% Ir and 40% Eu), 1.42 from that at 151 cm⁻¹ (48% Eu, 32% Ir and 15% O) and 1.04 from that at 168 cm⁻¹ (51% Eu and 40% Ir). The lowest vibration that adds 0.1 or more is at 115 cm⁻¹ (46% Ir, 41% Eu and 13% O), and adds 1.01. The polar vibrations' mean frequency, weighted by what each adds and taken over inverse squares, is 183 cm⁻¹.", "The lowest optical vibration's kinetic energy is 70% Eu, 17% Ir and 12% O, and the highest one's 100% O.", "The crystal has no gap in r²SCAN, and a separate run found one of 0.83 eV in HSE06. That gap is without spin–orbit coupling, which could narrow or close it.", "With so narrow a gap the electronic permittivity can be far off.", "The structure's symmetry forbids piezoelectricity.", "The remaining notes are on the crystal's structure and ground state.", "Its Eu has a moment of about 6 μB, which marks it as trivalent, or nearly so. The real trivalent ion has no moment in its ground state, since its orbital moment, which is left out here, cancels its spin. r²SCAN also puts its one empty majority-spin 4f level at or just above the Fermi level, which closes any real gap or makes it far too narrow.", "r²SCAN puts europium's filled 4f states too high, which often closes a gap, and then makes its magnetic order unreliable. In that functional the crystal's electrons nearly fill whole bands, so the real one may well be a semiconductor."]}, "run_times": {"this_property": ["PBEsol+U single point, 6 runs (20 atoms, spin-polarised): from 9 s (24 k-points, light settings) to 61 s (36 k-points) on 4 vCPUs (Intel Xeon), summing to 3.4 min.", "PBEsol+U single point, 2 runs (20 atoms, spin-polarised): 23 s (168 k-points) and 76 s (192 k-points) on 16 vCPUs.", "PBEsol+U search for the lowest filling of the orbitals, 2 runs (20 atoms, 12 k-points, spin-polarised, light settings): 71 s to 9.8 min each on 4 vCPUs (Intel Xeon).", "PBEsol+U relaxation (20 atoms, 72 k-points, spin-polarised, 7 steps): 41 s on 16 vCPUs (Intel Xeon).", "PBEsol+U single point with band energies, 3 runs (20 atoms, 168 k-points, spin-polarised): from 38 s (bands at 167 k-points) to 51 s (bands at 62 k-points) on 16 vCPUs (Intel Xeon), summing to 2.1 min.", "PBEsol+U DFPT Γ-point phonons, permittivity and Born charges with their ground state (20 atoms, 168 k-points, 960-point k-mesh for the field's response in a reduced basis, spin-polarised): 49 min on 32 vCPUs (Intel Xeon).", "Together these used 28 vCPU-hours."]}}